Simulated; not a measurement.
{"formula": "InTi4N3", "space_group": "P6_3/mmc", "property": "relaxed structure and formation energy", "method": {"name": "r²SCAN", "program": "dft", "known_error": "On compounds other than oxides and halides in our tests, it missed measured formation enthalpies by 0.06 eV per atom and volumes by 1.6% on average. Its competing phases and elements may have used any of our builds. Put on one zero, their energies agreed within 0.13 meV per atom in nine of ten, but about one magnetic run in fifty ended in another state."}, "notes": ["A learned potential took the relaxation's first steps, and DFT finished it. No distortion of lower symmetry was looked for, except any that an order of spins or orbitals brings, so the crystal may be unstable against one.", "The hull is built from a list of measured and predicted phases of these elements, in the same method. Most of those were relaxed by a learned potential and then loosely by DFT, which in a few left the potential's cell as it was.", "In our tests the cohesive energies of 22 transition metals missed by 0.4 eV per atom on average, and a compound carries its elements' errors in proportion.", "The states at the Fermi level are averaged over about 0.1 eV.", "A label such as Ti1 counts that element's sites, in the structure's order.", "Our list of phases has no other structure of this formula, so none was compared."], "values": {"formation_energy_eV_per_atom": -1.591, "energy_above_hull_meV_per_atom": 0, "cohesive_energy_eV_per_atom": 6.03, "band_gap_eV": 0.0, "states_at_fermi_level_per_eV_per_atom": 0.23, "unenhanced_sommerfeld_coefficient_mJ_per_K2_per_mol_of_atoms": 0.54, "density_g_per_cm3": 6.12, "volume_Å3_per_atom": 11.81, "magnetic_order": "none", "dimensions_of_bonding": 3, "is_polar": false, "nearest_neighbours_Å": {"Ti–N": 2.07, "In–Ti": 2.97}, "neighbours": {"In": "6 Ti at 2.97 Å and 6 In at 3.02 Å [anticuboctahedron]", "Ti1": "3 N at 2.07 Å, 9 Ti (3 at 2.90 and 6 at 3.02 Å) and 3 In at 2.97 Å", "Ti2": "6 N (3 at 2.12 and 3 at 2.15 Å) and 12 Ti (3 at 2.90, 6 at 3.02 and 3 at 3.05 Å) [TiN₆ octahedron]", "N1": "6 Ti at 2.15 Å", "N2": "6 Ti (3 at 2.07 and 3 at 2.12 Å)"}, "lowest_mixture_of_other_formulas": [{"formula": "Ti6N5", "space_group": "C2/m", "share_of_atoms": 0.688, "formation_energy_eV_per_atom": -1.854, "structure_is_from": "Alexandria"}, {"formula": "Ti2InN", "space_group": "P6_3/mmc", "share_of_atoms": 0.25, "formation_energy_eV_per_atom": -1.21, "structure_is_from": "the Materials Project"}, {"formula": "In", "share_of_atoms": 0.062}], "energy_above_that_mixture_meV_per_atom": -14}, "structure": {"cell": {"a": 3.02, "c": 23.909}, "sites": [["In", "2c", "1/3", "2/3", 0.25], ["Ti", "4e", 0, 0, 0.1492], ["Ti", "4f", "1/3", "2/3", 0.0523], ["N", "2a", 0, 0, 0], ["N", "4f", "1/3", "2/3", 0.6026]], "relaxed_in": "r²SCAN", "before_relaxation": {"source": "a calculated one, made by putting other elements into a structure from the Materials Project or the Crystallography Open Database and relaxing it with the learned potential PET-OMat", "space_group": "P6_3/mmc", "cell": {"a": 3.043, "c": 23.935}, "sites": [["In", "2c", "1/3", "2/3", 0.25], ["Ti", "4e", 0, 0, 0.1487], ["Ti", "4f", "1/3", "2/3", 0.0519], ["N", "2a", 0, 0, 0], ["N", "4f", "1/3", "2/3", 0.6024]]}}, "notes_on_the_results": {"notes": ["Through its 3 N, Ti1 shares edges with 3 Ti, and corners with 9 Ti (Ti–N–Ti 94 to 178°). Through its 6 N, Ti2 shares edges with 12 Ti, and corners with 6 Ti (Ti–N–Ti 178 to 180°). That count leaves out In.", "The formation energy is relative to tetragonal In, ω-Ti (lower in r²SCAN than its usual form) and N₂ molecules.", "The relaxed crystal is itself among the listed phases, one built by analogy with a form of AlTi₄N₃.", "No lower state came from starting with parallel spins.", "It has no gap, as the valence and conduction bands overlap, by at least 0.28 eV."]}, "run_times": {"relaxation_and_ground_state": ["The learned potential PET-MAD, first guess at the structure, which DFT may not use (16 atoms): 15 s on 4 vCPUs (Intel Xeon).", "r²SCAN single point, 5 runs (16 atoms): from 12 s (64 k-points, spin-polarised) to 23 s (768 k-points) on 4 vCPUs (AMD EPYC), summing to 87 s.", "r²SCAN relaxation (16 atoms, 288 k-points, 5 steps): 10 s on 16 vCPUs (AMD EPYC).", "r²SCAN single point with band energies, 2 runs (16 atoms, 338 k-points): 12 s (bands at 122 k-points) and 20 s (bands at 362 k-points) on 16 vCPUs (AMD EPYC).", "r²SCAN single point with band energies, 2 runs (16 atoms, 338 k-points): 16 s (bands at 32 k-points) and 16 s (bands at 22 k-points) on 4 vCPUs (AMD EPYC).", "Together these used 20 vCPU-minutes."]}}